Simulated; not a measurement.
{"formula": "TaCo2Zn", "space_group": "Fm-3m", "property": "relaxed structure and formation energy", "method": {"name": "r²SCAN", "program": "dft", "known_error": "On magnetic metals in our tests, it missed measured formation enthalpies by 0.08 eV per atom and volumes by 2% on average. Its competing phases and elements may have used one too. Put on one zero, their energies agreed within 0.13 meV per atom in nine of ten, but about one magnetic run in fifty ended in another state."}, "notes": ["A learned potential took the relaxation's first steps, and DFT finished it. No distortion of lower symmetry was looked for, except any that an order of spins or orbitals brings, so the crystal may be unstable against one.", "The values with spin–orbit coupling rest on a further run, with no atom moved and the spins started along c. All the others leave it out.", "The hull is built from a list of measured and predicted phases of these elements, in the same method. Most of those were relaxed by a learned potential and then loosely by DFT, which in a few left the potential's cell as it was.", "In our tests the cohesive energies of 22 transition metals missed by 0.4 eV per atom on average, and a compound carries its elements' errors in proportion.", "The states at the Fermi level are averaged over about 0.1 eV.", "The formation energy is relative to bcc Ta, ferromagnetic fcc Co (lower in r²SCAN than its usual form) and hcp Zn.", "Our list of phases has no other structure of this formula, so none was compared.", "The relaxed crystal is itself among the listed phases, one from the Materials Project.", "r²SCAN puts the magnetic metals Cr, Fe and Co too low in energy beside many of their compounds, so one that has been made can seem unstable, most of all where that element is among its competing phases. In our tests, the formation energies of CoSb, Co₂P, Zr₂Co, HfCo₂, FeGe, FeSi and Cr₃Si lay about 0.1 to 0.2 eV per atom above measured ones, but those of Pt's alloys with Cr or Fe (CrPt₃, FePt, FePt₃ and Fe₃Pt) lay about as far below.", "r²SCAN can give a metal moments that are too large, or that the real one lacks, and can choose the wrong order."], "caution": "Some of these results are doubtful; see the notes after them.", "values": {"formation_energy_eV_per_atom": -0.216, "energy_above_hull_meV_per_atom": 0, "cohesive_energy_eV_per_atom": 4.94, "band_gap_eV": 0.0, "states_at_fermi_level_per_eV_per_atom": 0.27, "unenhanced_sommerfeld_coefficient_mJ_per_K2_per_mol_of_atoms": 0.64, "density_g_per_cm3": 11.76, "volume_Å3_per_atom": 12.86, "magnetic_order": "antiferromagnetic", "kind_of_order_is_decided_in_this_method": true, "net_moment_μB_per_formula_unit": 0.0, "formation_energy_with_spin_orbit_eV_per_atom": -0.218, "band_gap_with_spin_orbit_eV": 0.0, "states_at_fermi_level_with_spin_orbit_per_eV_per_atom": 0.28, "dimensions_of_bonding": 3, "is_polar": false, "nearest_neighbours_Å": {"Co–Zn": 2.56, "Ta–Co": 2.56}, "neighbours": {"Ta": "8 Co at 2.56 Å and 6 Zn at 2.95 Å", "Co": "4 Ta at 2.56 Å, 4 Zn at 2.56 Å and 6 Co at 2.95 Å", "Zn": "8 Co at 2.56 Å and 6 Ta at 2.95 Å"}, "lowest_mixture_of_other_formulas": [{"formula": "TaCo", "space_group": "Pm-3m", "share_of_atoms": 0.5, "formation_energy_eV_per_atom": -0.207, "structure_is_from": "the Materials Project"}, {"formula": "Co2Zn3", "space_group": "P4_132", "share_of_atoms": 0.417, "formation_energy_eV_per_atom": -0.069, "structure_is_from": "our own calculations"}, {"formula": "Co", "share_of_atoms": 0.083}], "energy_above_that_mixture_meV_per_atom": -84}, "structure": {"cell": {"a": 5.904}, "sites": [["Ta", "4a", 0, 0, 0], ["Co", "8c", 0.25, 0.25, 0.25], ["Zn", "4b", 0.5, 0.5, 0.5]], "relaxed_in": "r²SCAN", "before_relaxation": {"source": "a calculated one from the Materials Project", "space_group": "Fm-3m", "cell": {"a": 5.876}, "sites": [["Ta", "4a", 0, 0, 0], ["Co", "8c", 0.25, 0.25, 0.25], ["Zn", "4b", 0.5, 0.5, 0.5]]}}, "notes_on_the_results": {"notes": ["In its magnetic order, a distortion strains the crystal by up to 2.5%, which is averaged out in the structure that is given.", "Its electrons could fill whole bands, but these overlap the next by at least 1.97 eV."]}, "run_times": {"relaxation_and_ground_state": ["The learned potential PET-OMat, first guess at the structure, which DFT may not use (4 atoms): 10 s on 4 vCPUs (Intel Xeon).", "r²SCAN single point, 9 runs: from 5 s (4 atoms, 6×6×6 k-mesh, spin-polarised) to 24 s (8 atoms, 864 k-points, spin-polarised) on 4 vCPUs (AMD EPYC), summing to 2.1 min.", "r²SCAN relaxation (4 atoms, 9×9×9 k-mesh, spin-polarised, 5 steps): 12 s on 4 vCPUs (AMD EPYC).", "r²SCAN relaxation, 2 runs (spin-polarised): 9 s (4 atoms, 16×16×16 k-mesh, 4 steps) and 11 s (8 atoms, 392 k-points, 6 steps) on 16 vCPUs (AMD EPYC).", "r²SCAN single point (4 atoms, 1,024 k-points, spin-polarised, light settings): 15 s on 4 vCPUs (AMD EPYC).", "r²SCAN single point with band energies (8 atoms, 864 k-points, bands at 207 k-points, spin-polarised): 18 s on 16 vCPUs (AMD EPYC).", "r²SCAN single point with density of states (8 atoms, 245 k-points, 1,960-point k-mesh for the density of states, spin-polarised): 14 s on 16 vCPUs (Intel Xeon).", "r²SCAN+SOC single point with density of states (8 atoms, 245 k-points, 1,960-point k-mesh for the density of states): 1.8 min on 16 vCPUs (AMD EPYC).", "Together these used 54 vCPU-minutes."]}}